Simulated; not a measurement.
{"formula": "V2MoPd", "space_group": "P4/mmm", "property": "magnetocrystalline anisotropy and orbital moments", "method": {"name": "r²SCAN with spin–orbit coupling, in the projected form, by second variation, summed by tetrahedra", "program": "dft", "known_error": "On 20 ferromagnetic metals in our tests, given their measured structures and orders, it had the measured easy direction for 16 and the anisotropy constant within a factor of two for 10, but another order can reverse its sign. r²SCAN has no unique form for spins that can tilt. On 60 random magnets with small cells, in the DFT code but with smearing, older PAW data and coarser k-meshes, the spin–orbit part in its multicollinear form, which we trust less, differed from the projected form's by a median of 21%, and had the other sign for 6. In the projected form, second variation came within 10% of self-consistent runs for 56 of the 58 of those that had both."}, "notes": ["In the calculated order, spins are opposed in all of the V–V pairs at 2.84 Å and in none at 3.08 Å. The real crystal's pattern can be another.", "The anisotropy is for 0 K, and includes the dipolar energy. We haven't tested the orbital moments against measurements.", "The remaining notes are on the crystal's structure and ground state.", "r²SCAN can give a metal moments that are too large, or that the real one lacks, and can choose the wrong order."], "structure": {"cell": {"a": 3.085, "c": 6.057}, "sites": [["V", "2g", 0, 0, 0.2346], ["Mo", "1c", 0.5, 0.5, 0], ["Pd", "1d", 0.5, 0.5, 0.5]], "relaxed_in": "r²SCAN", "starting_structure": "a calculated one from the Alexandria database"}, "values": {"anisotropy_constant_MJ_per_m3": -0.18, "anisotropy_energy_meV_per_magnetic_atom": -0.032, "easy_plane_at_right_angles_to": "c", "direction_is_clear_of_the_k_point_error": true, "orbital_moments_μB": {"spins along c": {"V": -0.013, "Pd": 0.006}, "spins along a": {"V": -0.007, "Pd": 0.006}}}, "ground_state": {"method": "r²SCAN", "program": "dft", "energy_above_hull_meV_per_atom": 75, "magnetic_order": "antiferromagnetic"}, "notes_on_the_results": {"notes": ["Spin–orbit coupling is added to the collinear state by second variation. In r²SCAN the spin moments within atomic spheres are V ±0.89, Pd ±0.16 μB.", "The spins lie in the plane at right angles to c. Along c they cost 0.0316 meV per magnetic atom more, so K = −0.176 MJ/m³, to within about 0.060 from the k-points and how they are summed.", "In meV per magnetic atom, the energy along a less that along c is made of −0.0379 from spin–orbit coupling in second variation with smearing, +0.0208 from removing the smearing and −0.0144 from the dipolar fields between the atoms (without a sample's shape). Half the change in each element's spin–orbit energy is V +0.0087, Mo −0.0173, Pd −0.0298. That splits what two elements cause together equally between them, and would add up to the first part if second order were exact. The shares leave out what removing the smearing adds, so they are at best a rough guide to which element causes the anisotropy.", "Orbital moments are means over a site's atoms, projected on orthogonalised (Löwdin) atomic orbitals, in second variation, and positive where parallel to the atom's spin.", "The dipolar part is summed over the spin density of the run without spin–orbit coupling. It leaves out each atom's field on itself, taking an atom to be all the points that lie nearest to it. With touching spheres as the atoms, it would be −0.0143 meV per magnetic atom, in place of −0.0144.", "In its projected form, r²SCAN sees the spin density only along the direction that is being tested, so a tilt of the spins away from that direction has no exchange field.", "The finest k-mesh has 3,456 points. The directions' energies are summed on it by tetrahedra, which have no smearing but converge more slowly with the k-mesh. The density, the spin and orbital moments and the elements' shares have a Gaussian smearing of 0.1 eV. The PAW data and the cutoff, of 495 eV, are the defaults of the DFT code."]}, "run_times": {"this_property": ["r²SCAN single point (8 atoms, 432 k-points, spin-polarised): 17 s on 4 vCPUs (Intel Xeon).", "NumPy and SciPy, dipolar sum over the spin density: 2 s on 4 vCPUs (Intel Xeon).", "r²SCAN single point with force-theorem magnetic anisotropy, continued from the converged state (8 atoms, 432 k-points, 3,456-point k-mesh for the non-self-consistent bands, spin-polarised): 2.9 min on 4 vCPUs (Intel Xeon).", "Together these used 13 vCPU-minutes."]}}